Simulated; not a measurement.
{"material": "amorphous Ti₀.₆Tb₀.₄O₁.₈ on 4H-SiC", "family": "amorphous insulators on GaN and silicon carbide", "design": {"channel": "4H-SiC", "host": "Ti", "guest": "Tb", "share": 0.4, "nitrogen": 0}, "what": "one periodic stack of amorphous Ti₀.₆Tb₀.₄O₁.₈ and 4H-SiC(0001), with two interfaces", "formula": "Tb14Ti21C120H24O75Si120", "method": "Quenched from the melt with the learned potential PET-MAD, and partly relaxed in r²SCAN (our DFT code) with the channel's inner planes held. The barriers use this stack's line-up, HSE06 edges for the channel, and dielectric-dependent PBE0 edges for the vibrating glass. The channel is two mirrored halves, whose backs are capped with hydrogen and face each other across a gap.", "check_against_measurements": {"summary": "Barriers for holes were compared with 18 photoemission values from three groups, mostly of simple oxides on GaN. A change of insulator within one group's values was 0.63 eV off, against 1.03 eV for predicting no change, but among the metal oxides alone it was hardly better than predicting no change. Barriers for electrons failed the same check (1.6 eV off, no better than no change), and oxynitrides, the interface's own dipole and the other properties are unchecked.", "properties": {"barrier for holes": {"bar": "missed, with an error in a change of 0.63 eV, where 0.5 was allowed and predicting no change gives 1.03", "least_change_taken_as_resolved": "0.65 eV"}}, "failed": {"barrier for electrons": "an error in a change of 1.63 eV, against a bar of 0.50 and 1.60 for predicting no change"}}, "caveats": ["The learned potential treated Tb as Y. DFT has Tb with its 4f shell in the core, so the edges leave out any 4f levels.", "The hybrid's gaps of these glasses can miss those of real films by about 2 eV either way. Silica's is 9.9 eV against a measured 8.9 (Afanas'ev and Stesmans, 2000), and MgO's barriers on GaN are 2.3 eV for holes and 0.1 for electrons, against a measured 1.2 and 2.8 (Supardan and colleagues, 2019)."], "caution": "Some of these results are doubtful; see the notes after them.", "quench_ps": 13.8, "barriers_ev": {"electrons": -0.117, "holes": 2.126}, "r2scan_gap_at_one_k_point_ev": 1.765, "largest_force_left_ev_angstrom": 0.19, "structure_from_learned_potential": {"lattice_angstrom": [[9.228, 5.328, 0.0], [-9.228, 5.328, 0.0], [0.0, 0.0, 43.475]], "sites_fractional": [["Si", 0.0036, 0.4995, 0.6312], ["Si", 0.1682, 0.8347, 0.6303], ["Si", 0.0012, 0.0003, 0.6314], ["Si", 0.1713, 0.3389, 0.6294], ["Si", 0.3337, 0.669, 0.6306], ["Si", 0.3332, 0.1673, 0.6314], ["Si", 0.5032, 0.5054, 0.6308], ["Si", 0.6687, 0.8353, 0.6299], ["Si", 0.4995, 0.9989, 0.631], ["Si", 0.6672, 0.3376, 0.6323], ["Si", 0.8361, 0.6657, 0.6315], ["Si", 0.8354, 0.1677, 0.6296], ["C", 0.167, 0.6676, 0.6161], ["C", 0.3343, 0.0018, 0.6162], ["C", 0.1675, 0.1686, 0.6169], ["C", 0.3362, 0.5047, 0.6156], ["C", 0.5, 0.8338, 0.616], ["C", 0.4997, 0.3343, 0.6168], ["C", 0.6713, 0.6684, 0.6159], ["C", 0.8366, 0.002, 0.6158], ["C", 0.6664, 0.1681, 0.6174], ["C", 0.8366, 0.4999, 0.6169], ["C", 0.0012, 0.8339, 0.6166], ["C", 0.0026, 0.3348, 0.6157], ["Si", 0.1665, 0.6667, 0.5726], ["Si", 0.3336, 0.0005, 0.5727], ["Si", 0.1667, 0.1669, 0.5728], ["Si", 0.334, 0.5012, 0.5724], ["Si", 0.4996, 0.8331, 0.5726], ["Si", 0.4999, 0.3332, 0.5731], ["Si", 0.6676, 0.6667, 0.5727], ["Si", 0.8342, 0.0003, 0.5725], ["Si", 0.6661, 0.1669, 0.5731], ["Si", 0.8338, 0.5, 0.573], ["Si", 0.9998, 0.8332, 0.5728], ["Si", 0.0005, 0.3337, 0.5723], ["C", 0.1667, 0.5, 0.5581], ["C", 0.3333, 0.8333, 0.5581], ["C", 0.1667, 1.0, 0.5581], ["C", 0.3333, 0.3333, 0.5581], ["C", 0.5, 0.6667, 0.5581], ["C", 0.5, 0.1667, 0.5581], ["C", 0.6667, 0.5, 0.5581], ["C", 0.8333, 0.8333, 0.5581], ["C", 0.6667, 1.0, 0.5581], ["C", 0.8333, 0.3333, 0.5581], ["C", 0.0, 0.6667, 0.5581], ["C", 0.0, 0.1667, 0.5581], ["Si", 0.1667, 0.5, 0.5145], ["Si", 0.3333, 0.8333, 0.5145], ["Si", 0.1667, 1.0, 0.5145], ["Si", 0.3333, 0.3333, 0.5145], ["Si", 0.5, 0.6667, 0.5145], ["Si", 0.5, 0.1667, 0.5145], ["Si", 0.6667, 0.5, 0.5145], ["Si", 0.8333, 0.8333, 0.5145], ["Si", 0.6667, 1.0, 0.5145], ["Si", 0.8333, 0.3333, 0.5145], ["Si", 0.0, 0.6667, 0.5145], ["Si", 0.0, 0.1667, 0.5145], ["C", 0.1667, 0.6667, 0.5], ["C", 0.3333, 0.0, 0.5], ["C", 0.1667, 0.1667, 0.5], ["C", 0.3333, 0.5, 0.5], ["C", 0.5, 0.8333, 0.5], ["C", 0.5, 0.3333, 0.5], ["C", 0.6667, 0.6667, 0.5], ["C", 0.8333, 0.0, 0.5], ["C", 0.6667, 0.1667, 0.5], ["C", 0.8333, 0.5, 0.5], ["C", 0.0, 0.8333, 0.5], ["C", 0.0, 0.3333, 0.5], ["Si", 0.1667, 0.6667, 0.4566], ["Si", 0.3333, 0.0, 0.4566], ["Si", 0.1667, 0.1667, 0.4566], ["Si", 0.3333, 0.5, 0.4566], ["Si", 0.5, 0.8333, 0.4566], ["Si", 0.5, 0.3333, 0.4566], ["Si", 0.6667, 0.6667, 0.4566], ["Si", 0.8333, 0.0, 0.4566], ["Si", 0.6667, 0.1667, 0.4566], ["Si", 0.8333, 0.5, 0.4566], ["Si", 0.0, 0.8333, 0.4566], ["Si", 0.0, 0.3333, 0.4566], ["C", 1.0, 0.5, 0.4422], ["C", 0.1667, 0.8333, 0.4422], ["C", 0.0, 0.0, 0.4422], ["C", 0.1667, 0.3333, 0.4422], ["C", 0.3333, 0.6667, 0.4422], ["C", 0.3333, 0.1667, 0.4422], ["C", 0.5, 0.5, 0.4422], ["C", 0.6667, 0.8333, 0.4422], ["C", 0.5, 1.0, 0.4422], ["C", 0.6667, 0.3333, 0.4422], ["C", 0.8333, 0.6667, 0.4422], ["C", 0.8333, 0.1667, 0.4422], ["Si", 1.0, 0.5, 0.3987], ["Si", 0.1667, 0.8333, 0.3987], ["Si", 0.0, 0.0, 0.3987], ["Si", 0.1667, 0.3333, 0.3987], ["Si", 0.3333, 0.6667, 0.3987], ["Si", 0.3333, 0.1667, 0.3987], ["Si", 0.5, 0.5, 0.3987], ["Si", 0.6667, 0.8333, 0.3987], ["Si", 0.5, 1.0, 0.3987], ["Si", 0.6667, 0.3333, 0.3987], ["Si", 0.8333, 0.6667, 0.3987], ["Si", 0.8333, 0.1667, 0.3987], ["C", 0.1667, 0.6667, 0.3842], ["C", 0.3333, 0.0, 0.3842], ["C", 0.1667, 0.1667, 0.3842], ["C", 0.3333, 0.5, 0.3842], ["C", 0.5, 0.8333, 0.3842], ["C", 0.5, 0.3333, 0.3842], ["C", 0.6667, 0.6667, 0.3842], ["C", 0.8333, 0.0, 0.3842], ["C", 0.6667, 0.1667, 0.3842], ["C", 0.8333, 0.5, 0.3842], ["C", 0.0, 0.8333, 0.3842], ["C", 0.0, 0.3333, 0.3842], ["H", 0.1667, 0.6667, 0.3596], ["H", 0.3333, 0.0, 0.3596], ["H", 0.1667, 0.1667, 0.3596], ["H", 0.3333, 0.5, 0.3596], ["H", 0.5, 0.8333, 0.3596], ["H", 0.5, 0.3333, 0.3596], ["H", 0.6667, 0.6667, 0.3596], ["H", 0.8333, 0.0, 0.3596], ["H", 0.6667, 0.1667, 0.3596], ["H", 0.8333, 0.5, 0.3596], ["H", 0.0, 0.8333, 0.3596], ["H", 0.0, 0.3333, 0.3596], ["Si", 0.0007, 0.508, 0.9976], ["Si", 0.1679, 0.8361, 0.9988], ["Si", 0.0009, 0.0108, 0.9993], ["Si", 0.1679, 0.3413, 0.9996], ["Si", 0.3356, 0.6756, 0.9986], ["Si", 0.3349, 0.1739, 0.0008], ["Si", 0.5044, 0.5122, 0.0011], ["Si", 0.6696, 0.8373, 0.9998], ["Si", 0.4983, 0.0076, 0.0012], ["Si", 0.6612, 0.3359, 0.0002], ["Si", 0.8316, 0.6715, 0.999], ["Si", 0.828, 0.1681, 0.9989], ["C", 0.1667, 0.6702, 0.014], ["C", 0.3312, 0.0044, 0.0146], ["C", 0.1679, 0.174, 0.0142], ["C", 0.3342, 0.5074, 0.0141], ["C", 0.5028, 0.8405, 0.0137], ["C", 0.4995, 0.3408, 0.0151], ["C", 0.6703, 0.6738, 0.0154], ["C", 0.8333, 0.0053, 0.0144], ["C", 0.6657, 0.172, 0.0148], ["C", 0.8321, 0.504, 0.0129], ["C", 0.0001, 0.8393, 0.0127], ["C", 0.9977, 0.3377, 0.0126], ["Si", 0.1665, 0.6669, 0.0574], ["Si", 0.3326, 0.0003, 0.058], ["Si", 0.1668, 0.1678, 0.0578], ["Si", 0.3331, 0.5012, 0.0576], ["Si", 0.5004, 0.8344, 0.0576], ["Si", 0.4999, 0.3346, 0.0582], ["Si", 0.6677, 0.668, 0.0583], ["Si", 0.8333, 0.0008, 0.0577], ["Si", 0.6668, 0.1676, 0.058], ["Si", 0.8335, 0.5009, 0.0572], ["Si", 0.9999, 0.8342, 0.0571], ["Si", 0.9995, 0.3343, 0.057], ["C", 0.1667, 0.5, 0.0723], ["C", 0.3333, 0.8333, 0.0723], ["C", 0.1667, 1.0, 0.0723], ["C", 0.3333, 0.3333, 0.0723], ["C", 0.5, 0.6667, 0.0723], ["C", 0.5, 0.1667, 0.0723], ["C", 0.6667, 0.5, 0.0723], ["C", 0.8333, 0.8333, 0.0723], ["C", 0.6667, 1.0, 0.0723], ["C", 0.8333, 0.3333, 0.0723], ["C", 0.0, 0.6667, 0.0723], ["C", 0.0, 0.1667, 0.0723], ["Si", 0.1667, 0.5, 0.1158], ["Si", 0.3333, 0.8333, 0.1158], ["Si", 0.1667, 1.0, 0.1158], ["Si", 0.3333, 0.3333, 0.1158], ["Si", 0.5, 0.6667, 0.1158], ["Si", 0.5, 0.1667, 0.1158], ["Si", 0.6667, 0.5, 0.1158], ["Si", 0.8333, 0.8333, 0.1158], ["Si", 0.6667, 1.0, 0.1158], ["Si", 0.8333, 0.3333, 0.1158], ["Si", 0.0, 0.6667, 0.1158], ["Si", 0.0, 0.1667, 0.1158], ["C", 0.1667, 0.6667, 0.1303], ["C", 0.3333, 0.0, 0.1303], ["C", 0.1667, 0.1667, 0.1303], ["C", 0.3333, 0.5, 0.1303], ["C", 0.5, 0.8333, 0.1303], ["C", 0.5, 0.3333, 0.1303], ["C", 0.6667, 0.6667, 0.1303], ["C", 0.8333, 0.0, 0.1303], ["C", 0.6667, 0.1667, 0.1303], ["C", 0.8333, 0.5, 0.1303], ["C", 0.0, 0.8333, 0.1303], ["C", 0.0, 0.3333, 0.1303], ["Si", 0.1667, 0.6667, 0.1738], ["Si", 0.3333, 0.0, 0.1738], ["Si", 0.1667, 0.1667, 0.1738], ["Si", 0.3333, 0.5, 0.1738], ["Si", 0.5, 0.8333, 0.1738], ["Si", 0.5, 0.3333, 0.1738], ["Si", 0.6667, 0.6667, 0.1738], ["Si", 0.8333, 0.0, 0.1738], ["Si", 0.6667, 0.1667, 0.1738], ["Si", 0.8333, 0.5, 0.1738], ["Si", 0.0, 0.8333, 0.1738], ["Si", 0.0, 0.3333, 0.1738], ["C", 1.0, 0.5, 0.1881], ["C", 0.1667, 0.8333, 0.1881], ["C", 0.0, 0.0, 0.1881], ["C", 0.1667, 0.3333, 0.1881], ["C", 0.3333, 0.6667, 0.1881], ["C", 0.3333, 0.1667, 0.1881], ["C", 0.5, 0.5, 0.1881], ["C", 0.6667, 0.8333, 0.1881], ["C", 0.5, 1.0, 0.1881], ["C", 0.6667, 0.3333, 0.1881], ["C", 0.8333, 0.6667, 0.1881], ["C", 0.8333, 0.1667, 0.1881], ["Si", 1.0, 0.5, 0.2317], ["Si", 0.1667, 0.8333, 0.2317], ["Si", 0.0, 0.0, 0.2317], ["Si", 0.1667, 0.3333, 0.2317], ["Si", 0.3333, 0.6667, 0.2317], ["Si", 0.3333, 0.1667, 0.2317], ["Si", 0.5, 0.5, 0.2317], ["Si", 0.6667, 0.8333, 0.2317], ["Si", 0.5, 1.0, 0.2317], ["Si", 0.6667, 0.3333, 0.2317], ["Si", 0.8333, 0.6667, 0.2317], ["Si", 0.8333, 0.1667, 0.2317], ["C", 0.1667, 0.6667, 0.2462], ["C", 0.3333, 0.0, 0.2462], ["C", 0.1667, 0.1667, 0.2462], ["C", 0.3333, 0.5, 0.2462], ["C", 0.5, 0.8333, 0.2462], ["C", 0.5, 0.3333, 0.2462], ["C", 0.6667, 0.6667, 0.2462], ["C", 0.8333, 0.0, 0.2462], ["C", 0.6667, 0.1667, 0.2462], ["C", 0.8333, 0.5, 0.2462], ["C", 0.0, 0.8333, 0.2462], ["C", 0.0, 0.3333, 0.2462], ["H", 0.1667, 0.6667, 0.2708], ["H", 0.3333, 0.0, 0.2708], ["H", 0.1667, 0.1667, 0.2708], ["H", 0.3333, 0.5, 0.2708], ["H", 0.5, 0.8333, 0.2708], ["H", 0.5, 0.3333, 0.2708], ["H", 0.6667, 0.6667, 0.2708], ["H", 0.8333, 0.0, 0.2708], ["H", 0.6667, 0.1667, 0.2708], ["H", 0.8333, 0.5, 0.2708], ["H", 0.0, 0.8333, 0.2708], ["H", 0.0, 0.3333, 0.2708], ["Tb", 0.9813, 0.5346, 0.7746], ["O", 0.8439, 0.6605, 0.6697], ["O", 0.6401, 0.2383, 0.9097], ["O", 0.1791, 0.8405, 0.6684], ["O", 0.8111, 0.1505, 0.9613], ["Tb", 0.81, 0.9082, 0.8725], ["Ti", 0.6377, 0.7745, 0.8104], ["O", 0.169, 0.8306, 0.9614], ["O", 0.2859, 0.0616, 0.8541], ["O", 0.1391, 0.8128, 0.8988], ["O", 0.4648, 0.1016, 0.7913], ["O", 0.9516, 0.3835, 0.906], ["Ti", 0.8158, 0.2697, 0.8769], ["O", 0.3863, 0.8961, 0.8323], ["O", 0.5032, 0.2881, 0.7464], ["O", 0.7131, 0.1109, 0.7839], ["Ti", 0.6161, 0.2109, 0.7568], ["O", 0.8643, 0.6825, 0.773], ["O", 0.4566, 0.6587, 0.8404], ["O", 0.5812, 0.7665, 0.7311], ["O", 0.9103, 0.2653, 0.8428], ["O", 0.5163, 0.612, 0.7829], ["O", 0.6705, 0.3577, 0.6695], ["O", 0.3416, 0.6899, 0.9615], ["O", 0.5057, 0.8391, 0.7851], ["Ti", 0.8111, 0.5022, 0.6998], ["O", 0.1856, 0.3669, 0.6676], ["O", 0.7968, 0.0971, 0.8959], ["O", 0.1709, 0.3437, 0.9616], ["O", 0.045, 0.3404, 0.7206], ["O", 0.9885, 0.8937, 0.7262], ["Tb", 0.0247, 0.8702, 0.9328], ["Ti", 0.195, 0.1609, 0.8745], ["Ti", 0.1733, 0.4923, 0.6931], ["O", 0.1407, 0.9114, 0.7837], ["Tb", 0.6377, 0.4993, 0.7728], ["O", 0.7492, 0.3726, 0.7768], ["Ti", 0.5848, 0.0435, 0.8185], ["O", 0.9631, 0.6035, 0.8225], ["O", 0.0003, 0.5204, 0.9596], ["Tb", 0.3605, 0.38, 0.9322], ["O", 0.4813, 0.9788, 0.6688], ["Tb", 0.2583, 0.1293, 0.8035], ["O", 0.7752, 0.875, 0.7796], ["O", 0.3499, 0.1856, 0.9629], ["Tb", 0.1962, 0.6446, 0.9246], ["O", 0.6748, 0.8301, 0.962], ["O", 0.6279, 0.7942, 0.9042], ["Tb", 0.3236, 0.8863, 0.7657], ["Tb", 0.7681, 0.789, 0.7013], ["Tb", 0.8013, 0.4682, 0.9281], ["O", 0.4961, 0.0253, 0.9632], ["Ti", 0.8168, 0.59, 0.8421], ["O", 0.3648, 0.196, 0.906], ["Ti", 0.1524, 0.0202, 0.6997], ["O", 0.8139, 0.0362, 0.7252], ["O", 0.6728, 0.937, 0.8348], ["O", 0.6418, 0.3237, 0.9625], ["O", 0.0317, 0.0317, 0.8968], ["Tb", 0.9926, 0.2041, 0.9285], ["O", 0.682, 0.543, 0.7195], ["Ti", 0.8567, 0.2068, 0.7072], ["O", 0.017, 0.4925, 0.6696], ["Ti", 0.3308, 0.4993, 0.8674], ["O", 0.3196, 0.1605, 0.6695], ["Ti", 0.4178, 0.6506, 0.7507], ["O", 0.7914, 0.4574, 0.8746], ["O", 0.3709, 0.3568, 0.8563], ["O", 0.773, 0.7502, 0.8357], ["O", 0.25, 0.6988, 0.8686], ["O", 0.0996, 0.1512, 0.8371], ["Ti", 0.6665, 0.9601, 0.7556], ["O", 0.8314, 0.7377, 0.9045], ["O", 0.8447, 0.1745, 0.667], ["O", 0.59, 0.4924, 0.9107], ["O", 0.0044, 0.029, 0.9617], ["O", 0.9599, 0.5724, 0.725], ["O", 0.7513, 0.2869, 0.7199], ["O", 0.2027, 0.1843, 0.7211], ["Ti", 0.6648, 0.6763, 0.929], ["O", 0.1797, 0.3081, 0.8948], ["Ti", 0.9622, 0.8766, 0.7681], ["O", 0.0085, 0.9925, 0.6693], ["Ti", 0.2975, 0.9001, 0.8742], ["O", 0.3129, 0.6692, 0.6691], ["O", 0.5197, 0.5359, 0.9639], ["Ti", 0.4754, 0.1514, 0.9342], ["O", 0.3248, 0.4834, 0.7271], ["O", 0.6736, 0.8424, 0.6664], ["O", 0.6302, 0.1737, 0.8491], ["O", 0.6453, 0.4619, 0.8254], ["Tb", 0.5474, 0.3159, 0.8679], ["Ti", 0.0638, 0.2983, 0.8199], ["O", 0.227, 0.6608, 0.7884], ["Ti", 0.1426, 0.2701, 0.755], ["O", 0.0517, 0.096, 0.7745], ["Tb", 0.6215, 0.9653, 0.9308], ["O", 0.2821, 0.3305, 0.783], ["O", 0.0365, 0.3458, 0.7815], ["O", 0.5008, 0.5133, 0.6675], ["O", 0.3514, 0.5646, 0.9063], ["O", 0.3028, 0.7244, 0.7274], ["O", 0.2763, 0.9611, 0.7191], ["Tb", 0.4358, 0.3549, 0.7024], ["O", 0.1881, 0.471, 0.8377], ["Ti", 0.3321, 0.8555, 0.6934], ["Ti", 0.3095, 0.6952, 0.8278], ["O", 0.429, 0.9692, 0.9058], ["O", 0.8251, 0.6709, 0.9602], ["O", 0.5403, 0.0129, 0.7378]]}, "structure_after_r2scan": {"lattice_angstrom": [[9.228, 5.328, 0.0], [-9.228, 5.328, 0.0], [0.0, 0.0, 43.475]], "sites_fractional": [["Si", 0.9997, 0.4983, 0.6287], ["Si", 0.1676, 0.8329, 0.6296], ["Si", 0.9991, 0.9967, 0.6313], ["Si", 0.1682, 0.3407, 0.6317], ["Si", 0.3312, 0.6676, 0.6301], ["Si", 0.3294, 0.1619, 0.631], ["Si", 0.5026, 0.5036, 0.6316], ["Si", 0.6661, 0.8334, 0.6299], ["Si", 0.4977, 0.9966, 0.6301], ["Si", 0.6665, 0.332, 0.631], ["Si", 0.8344, 0.6633, 0.6299], ["Si", 0.8353, 0.165, 0.6294], ["C", 0.1652, 0.666, 0.6153], ["C", 0.3331, 0.9994, 0.6154], ["C", 0.1649, 0.1686, 0.6177], ["C", 0.3353, 0.5026, 0.6165], ["C", 0.4985, 0.832, 0.6156], ["C", 0.4984, 0.3317, 0.6174], ["C", 0.6691, 0.6667, 0.6159], ["C", 0.8347, 0.9989, 0.6157], ["C", 0.666, 0.1647, 0.617], ["C", 0.8326, 0.4973, 0.6155], ["C", 0.0004, 0.8316, 0.6161], ["C", 0.0007, 0.3332, 0.6155], ["Si", 0.1664, 0.6667, 0.5722], ["Si", 0.3333, 0.9999, 0.5723], ["Si", 0.166, 0.1674, 0.5733], ["Si", 0.3338, 0.5006, 0.5729], ["Si", 0.4994, 0.8327, 0.5724], ["Si", 0.4995, 0.3329, 0.5732], ["Si", 0.6671, 0.6665, 0.5727], ["Si", 0.834, 0.9997, 0.5725], ["Si", 0.6662, 0.1661, 0.5728], ["Si", 0.8329, 0.4994, 0.5723], ["Si", 0.9999, 0.8329, 0.5725], ["Si", 0.0004, 0.3331, 0.5723], ["C", 0.1667, 0.5, 0.5581], ["C", 0.3333, 0.8333, 0.5581], ["C", 0.1667, 1.0, 0.5581], ["C", 0.3333, 0.3333, 0.5581], ["C", 0.5, 0.6667, 0.5581], ["C", 0.5, 0.1667, 0.5581], ["C", 0.6667, 0.5, 0.5581], ["C", 0.8333, 0.8333, 0.5581], ["C", 0.6667, 1.0, 0.5581], ["C", 0.8333, 0.3333, 0.5581], ["C", 0.0, 0.6667, 0.5581], ["C", 0.0, 0.1667, 0.5581], ["Si", 0.1667, 0.5, 0.5145], ["Si", 0.3333, 0.8333, 0.5145], ["Si", 0.1667, 1.0, 0.5145], ["Si", 0.3333, 0.3333, 0.5145], ["Si", 0.5, 0.6667, 0.5145], ["Si", 0.5, 0.1667, 0.5145], ["Si", 0.6667, 0.5, 0.5145], ["Si", 0.8333, 0.8333, 0.5145], ["Si", 0.6667, 1.0, 0.5145], ["Si", 0.8333, 0.3333, 0.5145], ["Si", 0.0, 0.6667, 0.5145], ["Si", 0.0, 0.1667, 0.5145], ["C", 0.1667, 0.6667, 0.5], ["C", 0.3333, 0.0, 0.5], ["C", 0.1667, 0.1667, 0.5], ["C", 0.3333, 0.5, 0.5], ["C", 0.5, 0.8333, 0.5], ["C", 0.5, 0.3333, 0.5], ["C", 0.6667, 0.6667, 0.5], ["C", 0.8333, 0.0, 0.5], ["C", 0.6667, 0.1667, 0.5], ["C", 0.8333, 0.5, 0.5], ["C", 0.0, 0.8333, 0.5], ["C", 0.0, 0.3333, 0.5], ["Si", 0.1667, 0.6667, 0.4566], ["Si", 0.3333, 0.0, 0.4566], ["Si", 0.1667, 0.1667, 0.4566], ["Si", 0.3333, 0.5, 0.4566], ["Si", 0.5, 0.8333, 0.4566], ["Si", 0.5, 0.3333, 0.4566], ["Si", 0.6667, 0.6667, 0.4566], ["Si", 0.8333, 0.0, 0.4566], ["Si", 0.6667, 0.1667, 0.4566], ["Si", 0.8333, 0.5, 0.4566], ["Si", 0.0, 0.8333, 0.4566], ["Si", 0.0, 0.3333, 0.4566], ["C", 1.0, 0.5, 0.4422], ["C", 0.1667, 0.8333, 0.4422], ["C", 0.0, 0.0, 0.4422], ["C", 0.1667, 0.3333, 0.4422], ["C", 0.3333, 0.6667, 0.4422], ["C", 0.3333, 0.1667, 0.4422], ["C", 0.5, 0.5, 0.4422], ["C", 0.6667, 0.8333, 0.4422], ["C", 0.5, 1.0, 0.4422], ["C", 0.6667, 0.3333, 0.4422], ["C", 0.8333, 0.6667, 0.4422], ["C", 0.8333, 0.1667, 0.4422], ["Si", 1.0, 0.5, 0.3987], ["Si", 0.1667, 0.8333, 0.3987], ["Si", 0.0, 0.0, 0.3987], ["Si", 0.1667, 0.3333, 0.3987], ["Si", 0.3333, 0.6667, 0.3987], ["Si", 0.3333, 0.1667, 0.3987], ["Si", 0.5, 0.5, 0.3987], ["Si", 0.6667, 0.8333, 0.3987], ["Si", 0.5, 1.0, 0.3987], ["Si", 0.6667, 0.3333, 0.3987], ["Si", 0.8333, 0.6667, 0.3987], ["Si", 0.8333, 0.1667, 0.3987], ["C", 0.1667, 0.6667, 0.3842], ["C", 0.3333, 0.0, 0.3842], ["C", 0.1667, 0.1667, 0.3842], ["C", 0.3333, 0.5, 0.3842], ["C", 0.5, 0.8333, 0.3842], ["C", 0.5, 0.3333, 0.3842], ["C", 0.6667, 0.6667, 0.3842], ["C", 0.8333, 0.0, 0.3842], ["C", 0.6667, 0.1667, 0.3842], ["C", 0.8333, 0.5, 0.3842], ["C", 0.0, 0.8333, 0.3842], ["C", 0.0, 0.3333, 0.3842], ["H", 0.1667, 0.6667, 0.3596], ["H", 0.3333, 0.0, 0.3596], ["H", 0.1667, 0.1667, 0.3596], ["H", 0.3333, 0.5, 0.3596], ["H", 0.5, 0.8333, 0.3596], ["H", 0.5, 0.3333, 0.3596], ["H", 0.6667, 0.6667, 0.3596], ["H", 0.8333, 0.0, 0.3596], ["H", 0.6667, 0.1667, 0.3596], ["H", 0.8333, 0.5, 0.3596], ["H", 0.0, 0.8333, 0.3596], ["H", 0.0, 0.3333, 0.3596], ["Si", 0.0001, 0.5016, 0.9971], ["Si", 0.1687, 0.8309, 0.9993], ["Si", 0.0005, 0.0027, 0.9997], ["Si", 0.1644, 0.3338, 0.9993], ["Si", 0.3375, 0.671, 0.9988], ["Si", 0.3339, 0.1696, 0.0025], ["Si", 0.5015, 0.5044, 0.0015], ["Si", 0.6702, 0.831, 0.9999], ["Si", 0.497, 0.0022, 0.0014], ["Si", 0.6631, 0.3318, 0.0011], ["Si", 0.8299, 0.6638, 0.0], ["Si", 0.8259, 0.1604, 0.999], ["C", 0.1671, 0.6647, 0.0137], ["C", 0.3309, 0.9998, 0.0151], ["C", 0.1662, 0.1684, 0.0146], ["C", 0.332, 0.5011, 0.0139], ["C", 0.5035, 0.8368, 0.0137], ["C", 0.5007, 0.3365, 0.0156], ["C", 0.6679, 0.6669, 0.0156], ["C", 0.8335, 0.9994, 0.0145], ["C", 0.6645, 0.1666, 0.0148], ["C", 0.8331, 0.4987, 0.0133], ["C", 0.9998, 0.8327, 0.013], ["C", 0.9957, 0.332, 0.0124], ["Si", 0.1664, 0.6656, 0.0573], ["Si", 0.3325, 0.9994, 0.0583], ["Si", 0.1662, 0.167, 0.058], ["Si", 0.3325, 0.5, 0.0576], ["Si", 0.5008, 0.834, 0.0576], ["Si", 0.5003, 0.3342, 0.0585], ["Si", 0.6672, 0.6669, 0.0584], ["Si", 0.8333, 0.9998, 0.0577], ["Si", 0.6665, 0.1666, 0.0581], ["Si", 0.8336, 0.4997, 0.0575], ["Si", 0.9998, 0.8331, 0.0573], ["Si", 0.9991, 0.3333, 0.0569], ["C", 0.1667, 0.5, 0.0723], ["C", 0.3333, 0.8333, 0.0723], ["C", 0.1667, 1.0, 0.0723], ["C", 0.3333, 0.3333, 0.0723], ["C", 0.5, 0.6667, 0.0723], ["C", 0.5, 0.1667, 0.0723], ["C", 0.6667, 0.5, 0.0723], ["C", 0.8333, 0.8333, 0.0723], ["C", 0.6667, 1.0, 0.0723], ["C", 0.8333, 0.3333, 0.0723], ["C", 0.0, 0.6667, 0.0723], ["C", 0.0, 0.1667, 0.0723], ["Si", 0.1667, 0.5, 0.1158], ["Si", 0.3333, 0.8333, 0.1158], ["Si", 0.1667, 1.0, 0.1158], ["Si", 0.3333, 0.3333, 0.1158], ["Si", 0.5, 0.6667, 0.1158], ["Si", 0.5, 0.1667, 0.1158], ["Si", 0.6667, 0.5, 0.1158], ["Si", 0.8333, 0.8333, 0.1158], ["Si", 0.6667, 1.0, 0.1158], ["Si", 0.8333, 0.3333, 0.1158], ["Si", 0.0, 0.6667, 0.1158], ["Si", 0.0, 0.1667, 0.1158], ["C", 0.1667, 0.6667, 0.1303], ["C", 0.3333, 0.0, 0.1303], ["C", 0.1667, 0.1667, 0.1303], ["C", 0.3333, 0.5, 0.1303], ["C", 0.5, 0.8333, 0.1303], ["C", 0.5, 0.3333, 0.1303], ["C", 0.6667, 0.6667, 0.1303], ["C", 0.8333, 0.0, 0.1303], ["C", 0.6667, 0.1667, 0.1303], ["C", 0.8333, 0.5, 0.1303], ["C", 0.0, 0.8333, 0.1303], ["C", 0.0, 0.3333, 0.1303], ["Si", 0.1667, 0.6667, 0.1738], ["Si", 0.3333, 0.0, 0.1738], ["Si", 0.1667, 0.1667, 0.1738], ["Si", 0.3333, 0.5, 0.1738], ["Si", 0.5, 0.8333, 0.1738], ["Si", 0.5, 0.3333, 0.1738], ["Si", 0.6667, 0.6667, 0.1738], ["Si", 0.8333, 0.0, 0.1738], ["Si", 0.6667, 0.1667, 0.1738], ["Si", 0.8333, 0.5, 0.1738], ["Si", 0.0, 0.8333, 0.1738], ["Si", 0.0, 0.3333, 0.1738], ["C", 1.0, 0.5, 0.1881], ["C", 0.1667, 0.8333, 0.1881], ["C", 0.0, 0.0, 0.1881], ["C", 0.1667, 0.3333, 0.1881], ["C", 0.3333, 0.6667, 0.1881], ["C", 0.3333, 0.1667, 0.1881], ["C", 0.5, 0.5, 0.1881], ["C", 0.6667, 0.8333, 0.1881], ["C", 0.5, 1.0, 0.1881], ["C", 0.6667, 0.3333, 0.1881], ["C", 0.8333, 0.6667, 0.1881], ["C", 0.8333, 0.1667, 0.1881], ["Si", 1.0, 0.5, 0.2317], ["Si", 0.1667, 0.8333, 0.2317], ["Si", 0.0, 0.0, 0.2317], ["Si", 0.1667, 0.3333, 0.2317], ["Si", 0.3333, 0.6667, 0.2317], ["Si", 0.3333, 0.1667, 0.2317], ["Si", 0.5, 0.5, 0.2317], ["Si", 0.6667, 0.8333, 0.2317], ["Si", 0.5, 1.0, 0.2317], ["Si", 0.6667, 0.3333, 0.2317], ["Si", 0.8333, 0.6667, 0.2317], ["Si", 0.8333, 0.1667, 0.2317], ["C", 0.1667, 0.6667, 0.2462], ["C", 0.3333, 0.0, 0.2462], ["C", 0.1667, 0.1667, 0.2462], ["C", 0.3333, 0.5, 0.2462], ["C", 0.5, 0.8333, 0.2462], ["C", 0.5, 0.3333, 0.2462], ["C", 0.6667, 0.6667, 0.2462], ["C", 0.8333, 0.0, 0.2462], ["C", 0.6667, 0.1667, 0.2462], ["C", 0.8333, 0.5, 0.2462], ["C", 0.0, 0.8333, 0.2462], ["C", 0.0, 0.3333, 0.2462], ["H", 0.1667, 0.6667, 0.2708], ["H", 0.3333, 0.0, 0.2708], ["H", 0.1667, 0.1667, 0.2708], ["H", 0.3333, 0.5, 0.2708], ["H", 0.5, 0.8333, 0.2708], ["H", 0.5, 0.3333, 0.2708], ["H", 0.6667, 0.6667, 0.2708], ["H", 0.8333, 0.0, 0.2708], ["H", 0.6667, 0.1667, 0.2708], ["H", 0.8333, 0.5, 0.2708], ["H", 0.0, 0.8333, 0.2708], ["H", 0.0, 0.3333, 0.2708], ["Tb", 0.9555, 0.4427, 0.7695], ["O", 0.8391, 0.6502, 0.6682], ["O", 0.6229, 0.1909, 0.9089], ["O", 0.179, 0.8401, 0.6679], ["O", 0.8022, 0.1355, 0.9617], ["Tb", 0.7935, 0.8554, 0.8731], ["Ti", 0.6282, 0.7264, 0.8099], ["O", 0.1752, 0.8247, 0.962], ["O", 0.2816, 0.0227, 0.8565], ["O", 0.1169, 0.7666, 0.8982], ["O", 0.4391, 0.0395, 0.7873], ["O", 0.9243, 0.3336, 0.9044], ["Ti", 0.79, 0.2122, 0.8767], ["O", 0.3534, 0.84, 0.8289], ["O", 0.4902, 0.2318, 0.7386], ["O", 0.6871, 0.0533, 0.7812], ["Ti", 0.5893, 0.1485, 0.7524], ["O", 0.8245, 0.6245, 0.7722], ["O", 0.4319, 0.6151, 0.8415], ["O", 0.5504, 0.7076, 0.733], ["O", 0.8856, 0.203, 0.8426], ["O", 0.4987, 0.5618, 0.7863], ["O", 0.6769, 0.342, 0.6688], ["O", 0.3553, 0.6897, 0.9617], ["O", 0.488, 0.7905, 0.7856], ["Ti", 0.8119, 0.4912, 0.6947], ["O", 0.1738, 0.3754, 0.6693], ["O", 0.7759, 0.0466, 0.8963], ["O", 0.1616, 0.3289, 0.9613], ["O", 0.036, 0.3206, 0.7218], ["O", 0.9659, 0.8384, 0.724], ["Tb", 0.0175, 0.8412, 0.9338], ["Ti", 0.1858, 0.121, 0.8771], ["Ti", 0.1286, 0.4889, 0.6963], ["O", 0.1088, 0.8321, 0.7835], ["Tb", 0.5957, 0.4288, 0.7702], ["O", 0.7184, 0.3102, 0.7733], ["Ti", 0.5616, 0.9839, 0.8156], ["O", 0.935, 0.5215, 0.8159], ["O", 0.9987, 0.5104, 0.9587], ["Tb", 0.348, 0.3564, 0.9318], ["O", 0.4786, 0.9779, 0.668], ["Tb", 0.2347, 0.0478, 0.8055], ["O", 0.7571, 0.8285, 0.7789], ["O", 0.3508, 0.1837, 0.9648], ["Tb", 0.2034, 0.6335, 0.9253], ["O", 0.6758, 0.816, 0.9624], ["O", 0.6158, 0.7484, 0.9057], ["Tb", 0.2936, 0.8187, 0.7635], ["Tb", 0.7308, 0.7432, 0.7001], ["Tb", 0.8034, 0.4489, 0.9239], ["O", 0.4891, 0.0166, 0.9627], ["Ti", 0.7952, 0.5247, 0.8357], ["O", 0.3528, 0.1599, 0.9084], ["Ti", 0.1311, 0.97, 0.6983], ["O", 0.7955, 0.9768, 0.7244], ["O", 0.656, 0.8853, 0.8343], ["O", 0.6472, 0.3177, 0.9627], ["O", 0.0165, 0.9918, 0.8973], ["Tb", 0.9755, 0.1681, 0.9293], ["O", 0.6773, 0.5053, 0.7178], ["Ti", 0.8612, 0.1594, 0.7073], ["O", 0.9991, 0.4964, 0.667], ["Ti", 0.3081, 0.4553, 0.8674], ["O", 0.3147, 0.1442, 0.6686], ["Ti", 0.3875, 0.5882, 0.7552], ["O", 0.7704, 0.41, 0.8711], ["O", 0.3616, 0.3216, 0.8597], ["O", 0.7562, 0.6929, 0.8354], ["O", 0.2015, 0.6361, 0.8634], ["O", 0.0905, 0.1, 0.8386], ["Ti", 0.6431, 0.9005, 0.7531], ["O", 0.8217, 0.6918, 0.9058], ["O", 0.8496, 0.1664, 0.6667], ["O", 0.5824, 0.4493, 0.9144], ["O", 0.0044, 0.0117, 0.9619], ["O", 0.9584, 0.5204, 0.7215], ["O", 0.7356, 0.2058, 0.7208], ["O", 0.185, 0.1372, 0.7203], ["Ti", 0.6593, 0.6411, 0.9315], ["O", 0.1625, 0.2671, 0.8953], ["Ti", 0.9386, 0.8142, 0.7663], ["O", 0.0025, 0.9778, 0.669], ["Ti", 0.272, 0.8398, 0.8719], ["O", 0.31, 0.6746, 0.6682], ["O", 0.5106, 0.5188, 0.964], ["Ti", 0.4887, 0.1635, 0.9394], ["O", 0.3281, 0.4191, 0.7366], ["O", 0.6658, 0.8366, 0.6665], ["O", 0.6056, 0.1133, 0.8473], ["O", 0.6191, 0.396, 0.8221], ["Tb", 0.526, 0.2583, 0.8667], ["Ti", 0.0413, 0.2337, 0.8216], ["O", 0.2186, 0.5894, 0.7842], ["Ti", 0.1565, 0.215, 0.7574], ["O", 0.0481, 0.0365, 0.7754], ["Tb", 0.5925, 0.9214, 0.9305], ["O", 0.3024, 0.2552, 0.7831], ["O", 0.0375, 0.2805, 0.7816], ["O", 0.5106, 0.5119, 0.6688], ["O", 0.3304, 0.5316, 0.9054], ["O", 0.2611, 0.647, 0.7244], ["O", 0.2537, 0.9109, 0.7199], ["Tb", 0.4221, 0.3264, 0.7003], ["O", 0.1682, 0.4114, 0.8363], ["Ti", 0.3428, 0.8418, 0.6924], ["Ti", 0.2847, 0.6392, 0.8258], ["O", 0.3948, 0.8583, 0.9015], ["O", 0.8206, 0.6546, 0.9616], ["O", 0.5035, 0.9374, 0.7332]]}, "definitions": "The barrier for holes is the channel's valence edge less the insulator's, and that for electrons is the insulator's conduction edge less the channel's. By our own rule, the glass's valence edge passes over one filled level for every 20 anions, which in oxides usually puts it 0.2 to 0.7 eV under the highest, and with nitrogen can put it further. Its conduction edge passes over up to as many empty levels that are spread over fewer than ten atoms.", "notes_on_the_results": {"known_limit": "Against 12 measured cases on GaN and SiC, ten of this method's conduction edges were within about 0.8 eV, as often high as low. MgO's was about 3 eV too low, and that of an oxide of Al and Ti 1.5 eV too high. So a change in the barrier for electrons between insulators was no better than predicting none. Where our DFT code holds a lanthanide's 4f shell in the core, it uses pslibrary's PAW files with an added f projector. That projector was set by agreement with VASP, so a repeat in VASP isn't wholly independent. "}, "run_times": ["r²SCAN and HSE06 on the channel's crystal in our DFT code (8 atoms): 8 s on 16 vCPUs (Intel Xeon).", "melt, quench and vibrations of the glass with PET-MAD, 6 runs (98 atoms): 2,085 to 2,365 s each on 4 vCPUs (AMD EPYC).", "r²SCAN relaxation of the glass in our DFT code, 6 runs (98 atoms): 110 to 521 s each on 16 vCPUs (AMD EPYC, Intel Xeon).", "levels of the glass in our DFT code, once with HSE06 and twice with dielectric-dependent PBE0, 6 runs (98 atoms): 219 to 518 s each on 16 vCPUs (AMD EPYC, Intel Xeon).", "melt and quench of the insulator on the channel with PET-MAD, 10 runs (278 atoms): 1,041 to 1,723 s each on 16 vCPUs (AMD EPYC, Intel Xeon).", "r²SCAN relaxation of the stack in our DFT code, 10 runs (374 atoms): 182 to 368 s each on 16 vCPUs (AMD EPYC, Intel Xeon)."]}